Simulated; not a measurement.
{"formula": "Cu5Ag4", "space_group": "I4/mmm", "property": "Bader charges", "method": {"name": "r²SCAN, with Bader's analysis of the density", "program": "our DFT code", "known_error": "In our tests on over 100 crystals, our DFT code's and VASP's mean charges of an element differed by 0.01 e in the median, and by about 0.3 e at most, in perchlorates, where our DFT code's match a calculation with all the electrons."}, "notes": ["Sites are numbered by element in the order of the structure's list, and are given only where an element's atoms differ by 0.05 e or more.", "A Bader charge is not an oxidation state: in a salt it's usually smaller, and in an alloy it also counts how the atoms share the space.", "Our own script averages the atoms' charges, and gives any maximum of the density on a bond between two like atoms of a non-metal or metalloid to those atoms.", "Electrons between the atoms, as in an electride, count as an atom's unless the density has a maximum there."], "values": {"mean_charges_e": {"Cu": 0.02, "Ag": -0.03}, "charges_of_unlike_sites_e": {"Cu1": 0.0, "Cu2": 0.05, "Cu3": 0.0, "Ag1": 0.0, "Ag2": -0.05}, "mean_basin_volumes_Å3": {"Cu": 11.8, "Ag": 16.9}}, "structure": {"cell": {"a": 2.882, "c": 30.465}, "sites": [["Cu", "2a", 0, 0, 0], ["Cu", "4e", 0, 0, 0.0906], ["Cu", "4e", 0, 0, 0.4546], ["Ag", "4e", 0, 0, 0.2161], ["Ag", "4e", 0, 0, 0.3519]], "relaxed_in": "r²SCAN", "starting_structure": "a calculated one from the Open Quantum Materials Database"}, "ground_state": {"method": "r²SCAN", "program": "our DFT code", "energy_above_hull_meV_per_atom": 47, "magnetic_order": "none"}, "notes_on_the_results": {"notes": ["The remaining notes are on the crystal's structure and ground state.", "The crystal's relaxation began in space group Immm with 9 atoms in the primitive cell, and ended within 0.03 Å of the higher symmetry of space group I4/mmm."]}, "run_times": {"this_property": ["Our DFT code, r²SCAN single point with Bader charges (9 atoms, 676 k-points): 1.7 min on 4 vCPUs (Intel Xeon)."]}}